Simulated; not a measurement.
{"formula": "Cu3Ga3SiSe8", "space_group": "P-4", "property": "point defect", "of": {"defect": "N on Se's site", "site": ["Se", "4h", 0.2479, 0.2488, 0.3895]}, "method": {"name": "DD-RSH-CAM supercell at one k-point, with the atoms held where r²SCAN left them after a search in PBEsol, and corrected for its size", "program": "VASP 6.6.1, with our DFT code for the band gap and the permittivities, and pydefect 0.10.1 for the correction", "known_error": "Four deep acceptors' levels were 0.4 to 1.2 eV deeper than measured."}, "notes": ["Charges from +1 to −1 were calculated, in a supercell of 60 atoms whose images lie 11.2 Å apart. There, at one mean-value k-point, away from Γ, VASP relaxed eleven defect structures with PBEsol, and then, with r²SCAN, the best at each charge that the defect held. A relaxation stops, often at its first step in the second functional, once it is predicted to gain under 4 meV more in the first or 8 meV in the second, and that gain is counted. One that runs out of steps may have up to 50 meV left. The size correction (after Kumagai and Oba) uses a static permittivity of 10.4 to 11.1 by axis. Of two sites it is on the one that is lowest at a charge of −1, by 0.60 eV in PBEsol. Its other charges were started only there, and on another site its levels may differ.", "Only the nearest neighbours are listed, so longer bonds may be left out.", "The remaining notes are on the crystal's structure and ground state.", "r²SCAN puts Cu's and Ag's filled d levels too high, so such a compound's gap is typically 0.6 to 1.1 eV too narrow, and can close."], "caution": "Some of these results are doubtful; see the notes after them.", "values": {"host_band_gap_eV": 2.53, "stable_charges": [0, -1], "further_charges_may_be_stable": true, "transition_levels": [{"charges": "0/-1", "above_valence_band_eV": 1.25, "below_conduction_band_eV": 1.28}]}, "structure": {"cell": {"a": 5.612, "c": 10.688}, "sites": [["Cu", "1a", 0, 0, 0], ["Cu", "2g", 0, 0.5, 0.2611], ["Ga", "1c", 0.5, 0.5, 0], ["Ga", "2g", 0, 0.5, 0.7418], ["Si", "1b", 0, 0, 0.5], ["Se", "4h", 0.2479, 0.2488, 0.3895], ["Se", "4h", 0.247, 0.7483, 0.1297]], "relaxed_in": "r²SCAN", "starting_structure": "a calculated one from the Materials Project"}, "ground_state": {"method": "r²SCAN", "program": "our DFT code", "energy_above_hull_meV_per_atom": 6, "magnetic_order": "none"}, "notes_on_the_results": {"notes": ["VASP then ran DD-RSH-CAM on three of the defect's structures and on the perfect cell, with the atoms held. Those are the states that were stable in r²SCAN or might become so, and the hybrid hasn't tested any other charge. The valence-band top is the perfect cell's highest level, moved by r²SCAN's step from its k-point to the true top, and the gap of 2.5 eV is DD-RSH-CAM's by our DFT code. DD-RSH-CAM's share of exact exchange falls from 100% at short range to 12% at long range, which is the inverse of the crystal's electronic permittivity, and is half way between at 0.4 Å. In our tests DD-RSH-CAM gives Cu₂O its measured gap, but makes those of CuCl, CuBr and CuI 0.5 to 0.8 eV too wide.", "As the Fermi level rises through the gap, the defect's charge goes from 0 to −1. (0/−1) lies 1.25 eV above the valence-band top and 1.28 eV below the conduction-band bottom. No positive state was found to be stable in the gap (but no starting structure put a second hole into the first one's distortion).", "Counting from the valence-band top, the study from r²SCAN's energies, in HSE06's gap of 2.0 eV, has (0/−1) at 0.38 eV. That puts (0/−1) 1.60 eV below HSE06's conduction-band bottom. That study's energy at a charge of 0 isn't plain r²SCAN's, whose self-interaction tends to spread a carrier. The trapped hole's energy is taken from its orbital, as calculated in the same structure without that carrier.", "At a charge of −1, it has 1 Si at 1.68 Å, 1 Ga at 1.89 Å and 1 Cu at 1.97 Å, where Se had 1 Si at 2.30 Å, 1 Cu at 2.41 Å and 1 Ga at 2.43 Å, and lies 0.5 Å off the site. At a charge of 0, with one unpaired electron and 89% of the atoms' spin on one Cu, it has 1 Si at 1.71 Å, 1 Cu at 1.91 Å and 1 Ga at 1.92 Å, where Se had 1 Si at 2.30 Å, 1 Cu at 2.41 Å and 1 Ga at 2.43 Å, and lies 0.6 Å off the site.", "At a charge of −1, DD-RSH-CAM leaves a force of 1.0 eV/Å, net of any in the perfect cell, on an atom, so that state might gain up to some tenths of an eV by relaxing. With self-interaction taken out, the study in r²SCAN traps a hole 0.38 eV from the valence-band top, at a charge of 0. Methods can differ by half an eV or more on such a carrier, even on one structure."]}, "run_times": {"this_property": ["Our DFT code, r²SCAN DFPT permittivity and Born charges with their ground state (15 atoms, 64 k-points, 216-point k-mesh for the density and further k-points of its own for the field's response): 4.2 min on 16 vCPUs (Intel Xeon).", "Our DFT code, RPA@r²SCAN dielectric matrix at one q-point with its ground state (15 atoms, 2 k-points, 1,404 empty bands, 150 eV screening cutoff): 49 s on 16 vCPUs (Intel Xeon).", "Our DFT code, DD-RSH-CAM single point (15 atoms, 75 k-points): 5.5 min on 16 vCPUs (Intel Xeon).", "Our DFT code, DD-RSH-CAM's screened stand-in single point with band energies (15 atoms, 75 k-points, bands at 2 k-points): 6.0 min on 16 vCPUs (Intel Xeon).", "Our DFT code, r²SCAN single point (15 atoms, 36 k-points): 15 s on 4 vCPUs (Intel Xeon).", "Our DFT code, HSE06 single point with band energies (15 atoms, 75 k-points, bands at 2 k-points): 3.5 min on 16 vCPUs (AMD EPYC).", "Our DFT code, r²SCAN single point with band energies (15 atoms, 75 k-points, bands at 4 k-points): 22 s on 4 vCPUs (Intel Xeon).", "Our DFT code, r²SCAN DFPT Γ-point phonons, permittivity and Born charges with their ground state (15 atoms, 64 k-points, 216-point k-mesh for the density and further k-points of its own for the field's response): 3.0 min on 16 vCPUs (Intel Xeon).", "pydefect, finite-size charge corrections, 15 runs: 1 to 3 s each on 4 vCPUs, summing to 34 s.", "Its runs, timed or not, include those on the perfect crystal, and the semilocal search for the defect's structures."]}}